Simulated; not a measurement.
{"formula": "La6Sb2As3Se", "space_group": "C2/m", "property": "optical response and colour of a metal", "method": {"name": "r²SCAN+rVV10", "program": "dft", "known_error": "In our tests on 21 metals, its reflectance near 633 nm missed the measured one by 4 percentage points in the median, but by 19 to 28 in copper, TiN and AuAl₂, and in an earlier test by 38 in VN."}, "notes": ["The spectrum is that of independent particles, without local fields or spin–orbit coupling. The free electrons' damping isn't calculated, but taken as 0.1 eV. The transitions between bands are smeared by 0.1 eV, and their lifetimes, which would smooth peaks and dips, are left out.", "A reflectance is a flat surface's at normal incidence, and the colour is that of its mirror reflection in daylight. They and ε are means over polarisations. The film is free-standing and has that mean ε, and the sunlight is AM1.5G. The sphere is far smaller than the wavelength, and a value for a range is a mean over photon energy.", "r²SCAN+rVV10 misplaces the f levels of La, so the transitions from or to them are unreliable.", "The lowest plasmon is taken as the first energy at which ε₁ rises through zero with an ε₂ under 2, or under 5 if that zero is sharp. The strongest peak of energy loss can lie far higher."], "values": {"unscreened_plasma_energy_of_free_electrons_eV": 2.71, "least_unscreened_plasma_energy_over_polarisations_eV": 2.59, "polarisation_of_plasmon_and_onset": "none, as they are those of the mean ε", "lowest_plasmon_eV": 0.78, "interband_onset_eV": null, "width_of_clear_window_above_plasmon_eV": 0.25, "reflectance_percent": {"450 nm": 35, "550 nm": 32, "633 nm": 32, "650 nm": 33}, "permittivity_at_633_nm": {"ε1": 8.3, "ε2": 7.5}, "interband_ε2": {"0.5 eV": 0.66, "0.75 eV": 0.32, "1 eV": 0.8, "1.25 eV": 3.2, "1.5 eV": 6.5, "2 eV": 7.3, "3 eV": 9.0, "5 eV": 7.7}, "colour_CIELAB": {"L*": 63, "a*": 1, "b*": -3, "C*": 3}, "sunlight_absorbed_by_an_opaque_piece_percent": 67, "daylight_through_a_10_nm_film_percent": 47, "width_of_hyperbolic_range_eV": 0.0, "absorption_of_a_small_sphere_in_water_um2_per_um3": {"400 to 700 nm": 10, "700 to 1350 nm": 3.4}, "mean_interband_ε2_from_800_to_2500_nm": 2.1}, "structure": {"cell": {"a": 19.376, "b": 4.435, "c": 8.897, "beta": 103.57}, "sites": [["La", "4i", 0.1634, 0, 0.0916], ["La", "4i", 0.168, 0, 0.5735], ["La", "4i", 0.4963, 0, 0.7544], ["Sb", "4i", 0.3346, 0, 0.169], ["As", "2a", 0, 0, 0], ["As", "4i", 0.3338, 0, 0.6651], ["Se", "2c", 0, 0, 0.5]], "relaxed_in": "r²SCAN+rVV10", "starting_structure": "a calculated one from the Alexandria database"}, "ground_state": {"method": "r²SCAN+rVV10", "program": "dft", "energy_above_hull_meV_per_atom": 18, "magnetic_order": "none"}, "notes_on_the_results": {"notes": ["The free electrons' plasma energy is 2.71 eV (2.8 along b, 2.7 at 39° from c and 2.6 at 25° from a). With the transitions between bands, the lowest plasmon lies at 0.78 eV, where the mean ε₁ rises through zero and ε₂, with the free electrons' part, is 1.8.", "Up to 8 eV, the mean ε₂ of the transitions between bands has local peaks of 10 at 3.8 eV and 8.9 at 6.0 eV. It is already over 1 at 0.3 eV, the lowest energy that is looked at, so no onset is given. But it falls under 1 higher up. Counting only energies below 5 eV, it stays there longest from 0.44 eV, and that stretch ends at 1.04 eV. It stays under 1 from the plasmon up to 1.04 eV, which is a clear window of 0.25 eV.", "Between 0.5 and 5 eV, a small sphere of it in water absorbs with its most prominent peak at 0.71 eV, where its cross-section for each volume is 30 μm² per μm³ and ε is −3.5 + 2.3i for the polarisation that absorbs most. By 5 eV that cross-section has risen further, to 46. The sphere's plasmon needs ε₁ near −3.5 and a small ε₂.", "From 5.81 eV to 6.07 eV, ε₁ is negative for one polarisation and positive for another. But to count as hyperbolic it has to be larger in size than ε₂ in both, and no such range is 0.05 eV wide. Within that stretch it comes nearest at 6.00 eV, where ε is −0.58 + 8.4i at 13° from c and 0.69 + 9.0i at 27° from a."]}, "run_times": {"this_property": ["r²SCAN+rVV10 single point with independent-particle optics (12 atoms, 200 k-points, 100-point k-mesh for the optics, 252 bands, k·p interpolation between the k-points): 1.9 min on 16 vCPUs (AMD EPYC)."]}}